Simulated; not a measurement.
{"formula": "Y3RhPt2AlSn2", "space_group": "Amm2", "property": "plasma frequency and Fermi velocity", "method": {"name": "r²SCAN", "program": "The DFT code and BoltzTraP2 26.3.1", "known_error": "In our tests on 28 metals, its plasma frequencies missed the measured ones by 13% in the median and were mostly too high, most of all in the magnets Fe and FeSn, at 1.7 and 2.6 times the measured."}, "notes": ["BoltzTraP2 interpolated the bands from 190 irreducible k-points. The sums over the Fermi surface are at 300 K, without spin–orbit coupling. The plasma frequency is Drude's, unscreened. All electrons are taken to have one mean free path λ, which isn't calculated. Correlations that make electrons heavier are left out."], "structure": {"cell": {"a": 3.831, "b": 13.119, "c": 7.442}, "sites": [["Y", "2a", 0, 0, 0], ["Y", "4d", 0, 0.2011, 0.3769], ["Rh", "2a", 0, 0, 0.5691], ["Pt", "4e", 0.5, 0.1616, 0.0913], ["Al", "2b", 0.5, 0, 0.3318], ["Sn", "4e", 0.5, 0.1271, 0.7076]], "relaxed_in": "r²SCAN", "starting_structure": "a calculated one from the Open Quantum Materials Database"}, "values": {"plasma_frequency_eV": 3.77, "rms_fermi_velocity_1e5_m_per_s": 4.96, "resistivity_times_mean_free_path_1e-16_ohm_m2": 18.3, "lowest_plasma_frequency_eV": 2.82, "highest_plasma_frequency_eV": 5.16, "resistivity_times_mean_free_path_along_best_axis_1e-16_ohm_m2": 9.97, "resistivity_times_mean_free_path_along_worst_axis_1e-16_ohm_m2": 33.4}, "ground_state": {"method": "r²SCAN", "program": "dft", "energy_above_hull_meV_per_atom": 25, "magnetic_order": "none"}, "notes_on_the_results": {"notes": ["The plasma frequency is 5.16 eV along a, 2.83 along c and 2.82 along b, with a root mean square of 3.77. On their own k-mesh, these sums have 0.46 states per eV and atom at the Fermi level.", "The resistivity times λ is 9.97 × 10⁻¹⁶ Ω m² along a, 29.7 along c and 33.4 along b, with a harmonic mean of 18.3."]}, "run_times": {"this_property": ["r²SCAN single point with band energies (9 atoms, 240 k-points, bands at 79 k-points): 29 s on 4 vCPUs (AMD EPYC).", "r²SCAN single point with band energies, 2 runs (9 atoms, 240 k-points): 9 s (bands at 190 k-points) and 24 s (bands at 320 k-points) on 16 vCPUs (AMD EPYC).", "BoltzTraP2, band interpolation and Boltzmann transport, 2 runs (9 atoms, 6 bands): 4 s (79 irreducible k-points) and 6 s (190 irreducible k-points) on 4 vCPUs (AMD EPYC).", "Together these used 11 vCPU-minutes."]}}